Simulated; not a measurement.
{"formula": "ScHfRh2", "space_group": "P4/mmm", "property": "orbital make-up of the electronic states", "method": {"name": "r²SCAN, with Löwdin's projections of the states", "program": "our DFT code", "known_error": "In our tests on 61 crystals, our DFT code and VASP agreed within 0.05 eV on a centre and 1 point on a share nine times in ten, but another choice of orbitals often changes a share by 10 to 60% of itself, and typically moves a centre by 0.1 eV, or by 0.3 for an early metal's d and 0.7 for a metal's p."}, "notes": ["Our DFT code projects the states on free atoms' orbitals, made orthogonal by Löwdin's method, and our own script averages over energy, so counts and shares are approximate.", "A shell's centre is the mean energy of the middle 80% of its filled states, over all its element's atoms, and its marks are the means around their 10% and 90% points. Its count includes its share of the bonds, so a formally empty shell has one too.", "Energies are from the Fermi level, and states are counted down to −12 eV, or −17 for Sc 3d and Hf 5d. A shell may have gaps between its marks, so its centre is a mean and needn't be a level. Weight in a distant band can pull a mark far out, and the centre too.", "Densities of states are of both spins, and are converged to about 5%, except beside narrow peaks and in dips. Those at the Fermi level are averaged over about 0.1 eV, so beside a steep edge they take in its tail.", "The rest of the states lies in shells that aren't named, such as most elements' outer s, or in no orbital, as between the atoms. Most metals' empty p shells aren't projected on, so their neighbours' counts and shares take in part of that weight.", "The d shell of Sc is wide enough to take in part of the neighbours' states, so its weight in the filled states and at the Fermi level can be too high.", "These states are calculated without spin–orbit coupling, which would split Hf 5d."], "structure": {"cell": {"a": 3.221, "c": 6.552}, "sites": [["Sc", "1a", 0, 0, 0], ["Hf", "1b", 0, 0, 0.5], ["Rh", "2h", 0.5, 0.5, 0.2561]], "relaxed_in": "r²SCAN", "starting_structure": "a calculated one from the Alexandria database"}, "values": {"filled_shells": {"Sc 3d": {"electrons_per_atom": 1.7, "centre_eV": -2.81, "lower_mark_eV": -4.6, "upper_mark_eV": -0.6}, "Hf 5d": {"electrons_per_atom": 2.9, "centre_eV": -3.44, "lower_mark_eV": -5.0, "upper_mark_eV": -0.9}, "Rh 4d": {"electrons_per_atom": 8.4, "centre_eV": -3.29, "lower_mark_eV": -4.6, "upper_mark_eV": -1.9}}, "states_at_the_fermi_level_per_eV_per_atom": 0.75, "mean_states_per_eV_per_atom_in_ranges_from_the_fermi_level": {"−1.5 to 0 eV": 0.36, "−0.3 to 0 eV": 0.63, "0 to 0.3 eV": 0.79, "0 to 1.5 eV": 1.07}, "shares_at_the_fermi_level_percent": {"Rh 4d": 42, "Hf 5d": 22, "Sc 3d": 19, "the rest": 17}, "states_at_the_fermi_level_per_eV_per_atom_of_its_element": {"Sc 3d": 0.56, "Hf 5d": 0.66, "Rh 4d": 0.63}}, "ground_state": {"method": "r²SCAN", "program": "our DFT code", "energy_above_hull_meV_per_atom": 20, "magnetic_order": "none"}, "notes_on_the_results": {"notes": ["Within 1.5 eV of the Fermi level the density of states, per eV and atom and averaged over about 0.1 eV, is highest (1.50) at +1.35 eV. Within 1.5 eV of the Fermi level it is lowest (0.20) at −0.60 eV."]}, "run_times": {"this_property": ["Our DFT code, r²SCAN single point with density of states (4 atoms, 726 k-points, 4,000-point k-mesh for the density of states): 21 s on 4 vCPUs (AMD EPYC)."]}}